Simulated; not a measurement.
{"formula": "C2H6O6Sr", "space_group": "P2_12_12_1", "property": "band gap", "method": {"name": "HSE06, without phonons or spin–orbit coupling, but for the values that name the coupling", "program": "dft"}, "notes": ["HSE06's band edges were sought on its k-mesh, at points where the ground state's bands lie at or near their edges, and where its own levels pointed to a narrower gap. So a place that symmetry doesn't fix is usually taken from those bands, and is only rough.", "Coordinates of k are in the reciprocal axes of the conventional cell."], "caution": "The crystal's structure or ground state is in some doubt; see the notes after the results.", "values": {"band_gap_eV": 7.09, "gap_type": "direct", "valence_top_at": "near k = (0.15, 0, 0)", "conduction_bottom_at": "near k = (0.15, 0, 0)", "least_direct_gap_eV": 7.09, "band_gap_with_spin_orbit_eV": 7.09}, "structure": {"cell": {"a": 7.022, "b": 7.232, "c": 11.959}, "sites": [["Sr", "4a", 0.2008, 0.2438, 0.4288], ["H", "4a", 0.0179, 0.7194, 0.416], ["H", "4a", 0.0184, 0.4636, 0.9174], ["H", "4a", 0.1153, 0.0711, 0.665], ["H", "4a", 0.1123, 0.9485, 0.2623], ["H", "4a", 0.1262, 0.4694, 0.6925], ["H", "4a", 0.2089, 0.1218, 0.8338], ["C", "4a", 0.0457, 0.1528, 0.0099], ["C", "4a", 0.2168, 0.5277, 0.1862], ["O", "4a", 0.0307, 0.0892, 0.6], ["O", "4a", 0.0459, 0.9792, 0.0064], ["O", "4a", 0.1135, 0.2562, 0.9351], ["O", "4a", 0.1283, 0.4335, 0.2578], ["O", "4a", 0.1412, 0.618, 0.1084], ["O", "4a", 0.2533, 0.0243, 0.7816]], "relaxed_in": "r²SCAN+rVV10", "starting_structure": "a calculated one from the Materials Project"}, "ground_state": {"method": "r²SCAN+rVV10", "program": "dft", "energy_above_hull_meV_per_atom": 79, "band_gap_eV": 5.71, "magnetic_order": "none"}, "notes_on_the_results": {"notes": ["The conduction bands are as low at Γ, to within 0.01 eV.", "Spin–orbit coupling doesn't change the gap in r²SCAN on this structure, and so is taken not to change HSE06's.", "The remaining notes are on the crystal's structure and ground state.", "Learned potentials relaxed some other structures of this formula and put them higher, and DFT didn't calculate them, so one may still be lower."], "on_the_method": {"known_error": "In our tests on 19 crystals other than halides to which it gave over 6 eV, HSE06 missed the measured gap, mostly an edge of absorption, by 0.65 eV on average, and was usually too narrow."}}, "run_times": {"this_property": ["HSE06 single point with band energies (60 atoms, 8 k-points, bands at 6 k-points): 55 s on 16 vCPUs (AMD EPYC).", "r²SCAN single point (60 atoms, 18 k-points): 41 s on 4 vCPUs (AMD EPYC).", "r²SCAN single point (60 atoms, 64 k-points): 25 s on 16 vCPUs (AMD EPYC).", "r²SCAN single point with band energies, 2 runs (60 atoms, 18 k-points): 21 s (bands at 13 k-points) and 47 s (bands at 55 k-points) on 16 vCPUs (AMD EPYC).", "r²SCAN+SOC single point with band energies (60 atoms, 18 k-points, with a search for the band edges over many further k-points): 3.2 min on 16 vCPUs (AMD EPYC).", "Together these used 93 vCPU-minutes.", "Of these, the runs added for a study of the band edges with spin–orbit coupling (methods run: r²SCAN, r²SCAN+SOC) used 78 vCPU-minutes.", "A calculation may also rest on runs that weren't added for it."]}}